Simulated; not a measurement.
{"formula": "VB2", "space_group": "P6/mmm", "property": "relaxed structure and ground state", "method": {"name": "PBE+D3", "program": "dft", "in_general": "The crystal is relaxed with density functional theory in a plane-wave PAW code, using PBE+D3, with spin. That is PBE, a GGA functional, with the D3(BJ) correction for dispersion forces. DFT starts from a learned potential's guess (PET-MAD or PET-OMat) where that lies near the starting structure, and from the starting structure too where the guess goes far. A few collinear magnetic orders are tried wherever a moment survives, and the relaxation keeps the starting symmetry unless such an order lowers it. All this is at 0 K, for perfectly ordered crystals, without zero-point energy, spin–orbit coupling or a Hubbard U."}, "structure": {"cell": {"a": 2.969, "c": 2.985}, "sites": [["V", "1a", 0, 0, 0], ["B", "2d", "1/3", "2/3", 0.5]], "relaxed_in": "PBE+D3", "starting_structure": "a measured one from the Crystallography Open Database", "before_relaxation": {"space_group": "P6/mmm", "cell": {"a": 2.998, "c": 3.056}, "sites": [["V", "1a", 0, 0, 0], ["B", "2d", "1/3", "2/3", 0.5]]}}, "values": {"volume_Å3_per_atom": 7.59, "density_g_per_cm3": 5.29, "formation_energy_eV_per_atom": -0.803, "band_gap_eV": 0.0, "magnetic_order": "none"}, "measured": ["Measured at 295 K: a = 2.998 Å and c = 3.056 Å (Terlan et al., Acta Crystallographica B, 2015; COD 2107290). The relaxed volume is 4.2% smaller."], "notes_on_the_results": {"notes": ["Relaxed VB₂: space group P6/mmm, 3 atoms in the primitive cell, 7.59 Å³ per atom, 5.29 g/cm³", "Neighbours: V has 12 B at 2.27 Å and 8 V (6 at 2.97 and 2 at 2.98 Å). B has 3 B at 1.71 Å and 6 V at 2.27 Å.", "Formation energy: −0.803 eV per atom, from bcc V (space group Im-3m) and α-rhombohedral B (space group R-3m).", "Magnetism: no moments. No lower state came from starting with parallel or opposed spins.", "Band gap (PBE+D3): none, so it is a metal. The density of states at the Fermi level, averaged over about 0.1 eV, is 0.40 per eV per atom."]}, "run_times": {"this_calculation": ["PBE+D3 single point, 8 runs: from 1 s (3 atoms, 12×12×12 k-mesh, light settings) to 5 s (6 atoms, 864 k-points, spin-polarised, light settings) on 4 vCPUs (AMD EPYC), summing to 22 s.", "PBE+D3 relaxation, 2 runs (3 atoms): 3 s (1,764 k-points, 5 steps) and 8 s (22×22×22 k-mesh, 4 steps) on 4 vCPUs (AMD EPYC).", "PBE+D3 single point with band energies (3 atoms, 13×13×13 k-mesh, bands at 632 k-points): 2 s on 4 vCPUs (AMD EPYC).", "s-dftd3, D3 dispersion energies at several volumes (3 atoms): 1 s on 4 vCPUs (AMD EPYC).", "Together these used 2.4 vCPU-minutes."]}}